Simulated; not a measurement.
{"formula": "Ca2YScSe4", "space_group": "P2/m", "property": "orbital make-up of the electronic states", "method": {"name": "r²SCAN, with Löwdin's projections of the states", "program": "our DFT code", "known_error": "In our tests on 61 crystals, our DFT code and VASP agreed within 0.05 eV on a centre and 1 point on a share nine times in ten, but another choice of orbitals often changes a share by 10 to 60% of itself, and typically moves a centre by 0.1 eV, or by 0.3 for an early metal's d and 0.7 for a metal's p."}, "notes": ["Our DFT code projects the states on free atoms' orbitals, made orthogonal by Löwdin's method, and our own script averages over energy, so counts and shares are approximate.", "A shell's centre is the mean energy of the middle 80% of its filled states, over all its element's atoms, and its marks are the means around their 10% and 90% points. Its count includes its share of the bonds, so a formally empty shell has one too.", "Energies are from the Fermi level, and states are counted down to −17 eV. A shell may have gaps between its marks, so its centre is a mean and needn't be a level. Weight in a distant band can pull a mark far out, and the centre too.", "Densities of states are of both spins, and are converged to about 5%, except beside narrow peaks and in dips. Those at the Fermi level are averaged over about 0.1 eV, so beside a steep edge they take in its tail.", "The rest of the states lies in shells that aren't named, such as most elements' outer s, or in no orbital, as between the atoms. Most metals' empty p shells aren't projected on, so their neighbours' counts and shares take in part of that weight.", "The empty d shell of Ca is projected on for the shares, and not for the counts.", "The d shells of Ca, Y and Sc are wide enough to take in part of the neighbours' states, so their weight in the filled states and at the Fermi level can be too high.", "These states are calculated without spin–orbit coupling, which would split Se 4p."], "structure": {"cell": {"a": 7.002, "b": 4.048, "c": 7.122, "beta": 109.18}, "sites": [["Ca", "1a", 0, 0, 0], ["Ca", "1e", 0.5, 0.5, 0], ["Y", "1f", 0, 0.5, 0.5], ["Sc", "1g", 0.5, 0, 0.5], ["Se", "2m", 0.2542, 0, 0.742], ["Se", "2n", 0.261, 0.5, 0.263]], "relaxed_in": "r²SCAN", "starting_structure": "a calculated one from the Alexandria database"}, "values": {"filled_shells": {"Y 4d": {"electrons_per_atom": 2.2, "centre_eV": null, "lower_mark_eV": null, "upper_mark_eV": -0.2}, "Sc 3d": {"electrons_per_atom": 1.9, "centre_eV": -2.97, "lower_mark_eV": null, "upper_mark_eV": -0.1}, "Se 4p": {"electrons_per_atom": 5.0, "centre_eV": -4.81, "lower_mark_eV": -6.0, "upper_mark_eV": -3.9}}, "states_at_the_fermi_level_per_eV_per_atom": 0.44, "mean_states_per_eV_per_atom_in_ranges_from_the_fermi_level": {"−1.5 to 0 eV": 0.17, "−0.3 to 0 eV": 0.39, "0 to 0.3 eV": 0.46, "0 to 1.5 eV": 0.71}, "shares_at_the_fermi_level_percent": {"Sc 3d": 46, "Y 4d": 25, "Ca 3d": 16, "Se 4p": 7, "the rest": 7}, "states_at_the_fermi_level_per_eV_per_atom_of_its_element": {"Ca 3d": 0.28, "Y 4d": 0.88, "Sc 3d": 1.6, "Se 4p": 0.058}}, "ground_state": {"method": "r²SCAN", "program": "our DFT code", "energy_above_hull_meV_per_atom": 40, "magnetic_order": "none"}, "notes_on_the_results": {"notes": ["Part of Y 4d lies far down, among the s bands, which pull its lower mark down to −11.8 eV, and can pull its centre too, which comes out at −4.24 eV, so neither is given as a value.", "Part of Sc 3d lies far down, among the s bands, which pull its lower mark down to −8.3 eV, so that isn't given as a value.", "Within 1.5 eV of the Fermi level the density of states, per eV and atom and averaged over about 0.1 eV, is highest (1.28) at the upper end of that range. Unaveraged, it is under 0.002, as in a gap or a very light band, from about −2.96 to −1.21 eV."]}, "run_times": {"this_property": ["Our DFT code, r²SCAN single point with density of states, 2 runs (8 atoms, 324 k-points, 1,600-point k-mesh for the density of states): 35 to 38 s each on 16 vCPUs (AMD EPYC).", "Of these, the runs added for the analysis of the shells (methods run: r²SCAN) used 10 vCPU-minutes.", "Of these, the runs added for the analysis of the Fermi level (methods run: r²SCAN) used 9.3 vCPU-minutes.", "A calculation may also rest on runs that weren't added for it."]}}